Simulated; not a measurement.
{"formula": "Sr2Ir2In3", "space_group": "C2/m", "property": "Bader charges", "method": {"name": "r²SCAN, with Bader's analysis of the density", "program": "our DFT code", "known_error": "In our tests on over 100 crystals, our DFT code's and VASP's mean charges of an element differed by 0.01 e in the median, and by about 0.3 e at most, in perchlorates, where our DFT code's match a calculation with all the electrons."}, "notes": ["Sites are numbered by element in the order of the structure's list, and are given only where an element's atoms differ by 0.05 e or more.", "A Bader charge is not an oxidation state: in a salt it's usually smaller, and in an alloy it also counts how the atoms share the space.", "Our own script averages the atoms' charges, and gives any maximum of the density on a bond between two like atoms of a non-metal or metalloid to those atoms.", "Electrons between the atoms, as in an electride, count as an atom's unless the density has a maximum there.", "The values leave out spin–orbit coupling."], "structure": {"cell": {"a": 11.071, "b": 4.327, "c": 7.882, "beta": 115.87}, "sites": [["Sr", "4i", 0.3538, 0, 0.2221], ["Ir", "4i", 0.3732, 0, 0.7942], ["In", "2a", 0, 0, 0], ["In", "4i", 0.1426, 0, 0.4448]], "relaxed_in": "r²SCAN", "starting_structure": "a calculated one from the Open Quantum Materials Database"}, "values": {"mean_charges_e": {"Sr": 1.34, "Ir": -1.49, "In": 0.1}, "charges_of_unlike_sites_e": {"In1": 0.22, "In2": 0.04}, "mean_basin_volumes_Å3": {"Sr": 19.7, "Ir": 28.9, "In": 24.2}}, "ground_state": {"method": "r²SCAN", "program": "our DFT code", "energy_above_hull_meV_per_atom": 33, "magnetic_order": "none"}, "run_times": {"this_property": ["Our DFT code, r²SCAN single point with Bader charges (7 atoms, 525 k-points): 12 s on 16 vCPUs (AMD EPYC)."]}}